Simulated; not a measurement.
{"formula": "Ca2NiFeN2", "space_group": "Pmmm", "property": "plasma frequency and Fermi velocity", "method": {"name": "r²SCAN", "program": "The DFT code and BoltzTraP2 26.3.1", "known_error": "In our tests on 28 metals, its plasma frequencies missed the measured ones by 13% in the median and were mostly too high, most of all in the magnets Fe and FeSn, at 1.7 and 2.6 times the measured."}, "notes": ["BoltzTraP2 interpolated the bands from 1207 irreducible k-points. The sums over the Fermi surface are at 300 K, without spin–orbit coupling, averaged over magnetic domains. The plasma frequency is Drude's, unscreened. All electrons are taken to have one mean free path λ, which isn't calculated. Correlations that make electrons heavier are left out.", "These are the figures of the magnetic order that is given, and can change much with that order.", "The remaining notes are on the crystal's structure and ground state.", "r²SCAN can give a metal moments that are too large, or that the real one lacks, and can choose the wrong order."], "caution": "Some of these results are doubtful; see the notes after them.", "structure": {"cell": {"a": 3.534, "b": 3.644, "c": 7.039}, "sites": [["Ca", "2q", 0, 0, 0.2468], ["Ni", "1f", 0.5, 0.5, 0], ["Fe", "1h", 0.5, 0.5, 0.5], ["N", "1d", 0.5, 0, 0.5], ["N", "1e", 0, 0.5, 0]], "relaxed_in": "r²SCAN", "starting_structure": "a calculated one from the Open Quantum Materials Database"}, "values": {"plasma_frequency_eV": 0.68, "rms_fermi_velocity_1e5_m_per_s": 2.95, "resistivity_times_mean_free_path_1e-16_ohm_m2": 380, "lowest_plasma_frequency_eV": 0.2, "highest_plasma_frequency_eV": 0.9, "resistivity_times_mean_free_path_along_best_axis_1e-16_ohm_m2": 264, "resistivity_times_mean_free_path_along_worst_axis_1e-16_ohm_m2": null}, "ground_state": {"method": "r²SCAN", "program": "dft", "energy_above_hull_meV_per_atom": 29, "magnetic_order": "antiferromagnetic"}, "notes_on_the_results": {"notes": ["The plasma frequency is 0.90 eV along c, 0.73 along a and 0.20 along b, with a root mean square of 0.68. On their own k-mesh, these sums have 0.031 states per eV and atom at the Fermi level.", "The resistivity times λ is 264 × 10⁻¹⁶ Ω m² along a, 271 along c and 2400 along b, with a harmonic mean of 380. A product of over 999 isn't given as a value, since it is only rough, and the k-mesh's noise can make it far too low.", "In this method it has few carriers, whose number rests on a slight overlap of the bands, so these figures are only rough.", "The remaining notes are on the crystal's structure and ground state.", "The ground state's bands, in r²SCAN, touch or overlap only slightly, and that functional can close a real gap."]}, "run_times": {"this_property": ["r²SCAN single point with band energies, 11 runs (24 atoms, 384 k-points, spin-polarised): from 1.8 min (bands at 226 k-points) to 3.7 min (bands at 320 k-points) on 16 vCPUs (AMD EPYC), summing to 34 min.", "BoltzTraP2, band interpolation and Boltzmann transport, 4 runs (24 atoms): from 4 s (14 bands, 72 irreducible k-points) to 7 s (14 bands, 1,207 irreducible k-points) on 4 vCPUs, summing to 20 s.", "Together these used 9.1 vCPU-hours."]}}